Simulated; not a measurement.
{"formula": "Co4NiIr3", "space_group": "C2/m", "property": "orbital make-up of the electronic states", "method": {"name": "r²SCAN, with Löwdin's projections of the states", "program": "our DFT code", "known_error": "In our tests on 61 crystals, our DFT code and VASP agreed within 0.05 eV on a centre and 1 point on a share nine times in ten, but another choice of orbitals often changes a share by 10 to 60% of itself, and typically moves a centre by 0.1 eV, or by 0.3 for an early metal's d and 0.7 for a metal's p."}, "notes": ["Our DFT code projects the states on free atoms' orbitals, made orthogonal by Löwdin's method, and our own script averages over energy, so counts and shares are approximate.", "A shell's centre is the mean energy of the middle 80% of its filled states, over all its element's atoms, and its marks are the means around their 10% and 90% points. Its count includes its share of the bonds, so a formally empty shell has one too.", "Energies are from the Fermi level, and states are counted down to −12 eV. A shell may have gaps between its marks, so its centre is a mean and needn't be a level. Weight in a distant band can pull a mark far out, and the centre too.", "Densities of states are of both spins, and are converged to about 5%, except beside narrow peaks and in dips. Those at the Fermi level are averaged over about 0.1 eV, so beside a steep edge they take in its tail.", "The rest of the states lies in shells that aren't named, such as most elements' outer s, or in no orbital, as between the atoms. Most metals' empty p shells aren't projected on, so their neighbours' counts and shares take in part of that weight.", "These states are calculated without spin–orbit coupling, which would split Ir 5d.", "The remaining notes are on the crystal's structure and ground state.", "r²SCAN puts the magnetic metals Cr, Fe and Co too low in energy beside many of their compounds, so one that has been made can seem unstable, most of all where that element is among its competing phases.", "The magnetic orders were compared without spin–orbit coupling, which is strong on Ir, and can change which is lowest.", "r²SCAN can give a metal moments that are too large, or that the real one lacks, and can choose the wrong order."], "values": {"filled_shells": {"Co 3d": {"electrons_per_atom": 7.6, "centre_eV": -3.04, "lower_mark_eV": -5.3, "upper_mark_eV": -0.8}, "Ni 3d": {"electrons_per_atom": 8.8, "centre_eV": -2.19, "lower_mark_eV": -4.4, "upper_mark_eV": -0.7}, "Ir 5d": {"electrons_per_atom": 8.1, "centre_eV": -3.42, "lower_mark_eV": -6.0, "upper_mark_eV": -0.7}}, "states_at_the_fermi_level_per_eV_per_atom": 0.88, "mean_states_per_eV_per_atom_in_ranges_from_the_fermi_level": {"−1.5 to 0 eV": 1.26, "−0.3 to 0 eV": 1.05, "0 to 0.3 eV": 0.97, "0 to 1.5 eV": 1.01}, "shares_at_the_fermi_level_percent": {"Co 3d": 53, "Ir 5d": 28, "Ni 3d": 10, "the rest": 9}, "states_at_the_fermi_level_per_eV_per_atom_of_its_element": {"Co 3d": 0.93, "Ni 3d": 0.72, "Ir 5d": 0.65}}, "structure": {"cell": {"a": 8.146, "b": 3.709, "c": 7.379, "beta": 116.89}, "sites": [["Co", "4i", 0.2484, 0, 0.3701], ["Co", "4i", 0.2505, 0, 0.8775], ["Ni", "2a", 0, 0, 0], ["Ir", "2c", 0, 0, 0.5], ["Ir", "4i", 0.4996, 0, 0.2398]], "relaxed_in": "r²SCAN", "starting_structure": "a calculated one from the Alexandria database"}, "ground_state": {"method": "r²SCAN", "program": "our DFT code", "energy_above_hull_meV_per_atom": 67, "magnetic_order": "ferromagnetic"}, "notes_on_the_results": {"notes": ["Within 1.5 eV of the Fermi level the density of states, per eV and atom and averaged over about 0.1 eV, is highest (1.51) at −1.20 eV. Within 1.5 eV of the Fermi level it is lowest (0.83) at the upper end of that range."]}, "run_times": {"this_property": ["Our DFT code, r²SCAN single point with density of states (8 atoms, 11×11×11 k-mesh, 20×20×20 k-mesh for the density of states, spin-polarised): 4.3 min on 16 vCPUs (Intel Xeon)."]}}